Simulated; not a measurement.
{"formula": "C4H11GaN2S2", "space_group": "P2_1/c", "property": "relaxed structure and formation energy", "method": {"name": "r²SCAN+rVV10", "program": "dft", "known_error": "On molecular and organic crystals with hydrogen in our tests, none with a Hubbard U, it put 14 formation energies 0.1 eV per atom below their measured enthalpies, and made volumes 5% too small, on average. Its competing phases and elements may have used any of our builds. Put on one zero, their energies agreed within 0.13 meV per atom in nine of ten, but about one magnetic run in fifty ended in another state."}, "notes": ["The hull is built from a list of measured and predicted phases of these elements, in the same method. Most of those were relaxed by a learned potential and then loosely by DFT, which in a few left the potential's cell as it was.", "The formation energy leaves out zero-point energy, which matters with so much hydrogen, and in our tests those of compounds rich in N–H bonds lay 0.06 to 0.19 eV per atom below their measured enthalpies.", "An organic compound can lie far above the hull and still keep, since its bonds change only over high barriers.", "The groups are judged by their atoms' distances, and leave out bonds to metals.", "A label such as N1 counts that element's sites, in the structure's order.", "Our list of phases has no other structure of this formula, so none was compared.", "The gap in r²SCAN+rVV10 is typically 20 to 30% too narrow, by our tests."], "structure": {"cell": {"a": 6.015, "b": 15.563, "c": 8.581, "beta": 104.85}, "sites": [["N", "4e", 0.2039, 0.1469, 0.394], ["N", "4e", 0.2161, 0.2051, 0.712], ["H", "4e", 0.0695, 0.6021, 0.0122], ["H", "4e", 0.0761, 0.2082, 0.0262], ["H", "4e", 0.1276, 0.7406, 0.8883], ["H", "4e", 0.1463, 0.6813, 0.1628], ["H", "4e", 0.1737, 0.0994, 0.3084], ["H", "4e", 0.1591, 0.1538, 0.7686], ["H", "4e", 0.2449, 0.2415, 0.2937], ["H", "4e", 0.3256, 0.0538, 0.5782], ["H", "4e", 0.4477, 0.6571, 0.7261], ["H", "4e", 0.4625, 0.6013, 0.0042], ["H", "4e", 0.495, 0.2403, 0.6249], ["Ga", "4e", 0.2511, 0.5029, 0.4977], ["C", "4e", -0.0105, 0.1615, 0.4418], ["C", "4e", 0.027, 0.2305, 0.57], ["C", "4e", 0.3805, 0.1145, 0.5331], ["C", "4e", 0.4307, 0.1811, 0.6658], ["S", "4e", 0.0693, 0.543, 0.6915], ["S", "4e", 0.4766, 0.6009, 0.4154]], "relaxed_in": "r²SCAN+rVV10", "before_relaxation": {"source": "a measured one from the Crystallography Open Database", "space_group": "P2_1/c", "cell": {"a": 6.08, "b": 16.265, "c": 8.361, "beta": 104.83}, "sites": [["N", "4e", 0.2128, 0.1371, 0.385], ["N", "4e", 0.24, 0.213, 0.7036], ["H", "4e", 0.0468, 0.6072, 0.0097], ["H", "4e", 0.0798, 0.2219, 0.0023], ["H", "4e", 0.0918, 0.7366, 0.8989], ["H", "4e", 0.1217, 0.6727, 0.162], ["H", "4e", 0.183, 0.089, 0.3081], ["H", "4e", 0.1994, 0.168, 0.7725], ["H", "4e", 0.273, 0.2355, 0.2708], ["H", "4e", 0.3665, 0.0666, 0.5878], ["H", "4e", 0.4337, 0.6731, 0.7479], ["H", "4e", 0.4535, 0.6062, 0.0059], ["H", "4e", 0.4969, 0.237, 0.5966], ["Ga", "4e", 0.2518, 0.5022, 0.4969], ["C", "4e", 0.0018, 0.1567, 0.4372], ["C", "4e", 0.0475, 0.2276, 0.5606], ["C", "4e", 0.4055, 0.1167, 0.5316], ["C", "4e", 0.4449, 0.1887, 0.6515], ["S", "4e", 0.0699, 0.5395, 0.6967], ["S", "4e", 0.4763, 0.5965, 0.4138]]}}, "values": {"formation_energy_eV_per_atom": -0.27, "energy_above_hull_meV_per_atom": 96, "cohesive_energy_eV_per_atom": 4.04, "band_gap_eV": 4.06, "gap_is_direct": false, "least_direct_gap_eV": 4.17, "density_g_per_cm3": 1.89, "volume_Å3_per_atom": 9.71, "magnetic_order": "none", "covalent_groups_of_non_metals_per_formula_unit": {"C4H11N2": 1}, "dimensions_of_bonding": 1, "is_polar": false, "nearest_neighbours_Å": {"N–H": 1.02, "H–C": 1.09, "Ga–S": 2.27, "H–S": 2.29}, "neighbours": {"N1": "1 H at 1.02 Å and 2 C at 1.47 Å (C–N–C 109°)", "N2": "2 H at 1.04 and 1.07 Å (108° apart) and 2 C at 1.49 Å (C–N–C 112°)", "H1, H2, H3, H4, H8, H9, H10 and H11": "1 C at 1.09 to 1.10 Å", "H5 and H6": "1 N at 1.02 to 1.04 Å, facing 1 S at 2.29 to 2.45 Å (N–H···S 158 to 159°)", "H7": "1 N at 1.07 Å, facing 1 N at 1.76 Å (N–H···N 162°)", "Ga": "4 S (1 at 2.27, 2 at 2.29 and 1 at 2.30 Å) [GaS₄ tetrahedron, angles 97 to 118°]", "C1, C2, C3 and C4": "2 H at 1.09 to 1.10 Å (107 to 110° apart), 1 N at 1.47 to 1.49 Å and 1 C at 1.51 Å (N–C–C 110 to 111°)", "S1": "1 H at 2.29 Å (bonded to another atom) and 2 Ga at 2.29 and 2.30 Å (Ga–S–Ga 83°)", "S2": "2 Ga at 2.27 and 2.29 Å (82° apart)"}, "shortest_distances_of_other_pairs_Å": {"Ga–Ga": 2.99}, "lowest_mixture_of_other_formulas": [{"formula": "Ga2(NH3)2S3", "space_group": "R3c", "share_of_atoms": 0.325, "formation_energy_eV_per_atom": -0.61, "structure_is_from": "OQMD"}, {"formula": "(NH4)2S", "space_group": "Fm-3m", "share_of_atoms": 0.275, "formation_energy_eV_per_atom": -0.377, "structure_is_from": "OQMD"}, {"formula": "CH4", "space_group": "I-43m", "share_of_atoms": 0.25, "formation_energy_eV_per_atom": -0.258, "structure_is_from": "the Materials Project"}, {"formula": "C", "share_of_atoms": 0.15}], "energy_above_that_mixture_meV_per_atom": 96}, "measured": ["Measured at 298 K: a = 6.080 Å, b = 16.265 Å, c = 8.361 Å and β = 104.83° (Vaqueiro and Romero, Acta Crystallographica E, 2007; COD 2213803). The relaxed volume is 2.9% smaller. In the measured cell, the relaxed fractional coordinates put every atom but H within 0.22 Å of its measured place, and every H within 0.35 Å. A measured place of H is often rough, above all where it was found with X-rays, which hardly see H and put it too near the atom that it is bonded to.", "Measured: volume 9.99 Å³/atom (298 K, diffraction)."], "notes_on_the_results": {"notes": ["DFT reaches this structure both by itself and after a learned potential has taken the relaxation's first steps. No distortion of lower symmetry was looked for, except any that an order of spins or orbitals brings, so the crystal may be unstable against one.", "Through its 4 S, Ga shares edges with 2 Ga. That count leaves out N and C.", "The strongest bonds, judged by their lengths, form chains and separate C₄H₁₁N₂ groups, and the shortest contact between those is N–H at 1.76 Å. That joins two of one kind of part, and not parts of different kinds. Between atoms other than H it is N–N at 2.79 Å.", "The formation energy is relative to N₂ molecules, H₂ molecules, α-Ga, graphite and orthorhombic S₈.", "The relaxed crystal is itself among the listed phases, and the Materials Project or the COD lists a sample in its space group.", "No moments survive from a start with parallel spins.", "The band gap is indirect, from a point near k = (0, 0.06, 0.34) to a point near k = (0.33, 0, 0.04). The least direct gap lies at a point near k = (0.17, 0, −0.33). Here k is in the reciprocal axes of the conventional cell."]}, "run_times": {"relaxation_and_ground_state": ["The learned potential PET-MAD, first guess at the structure, which DFT may not use (80 atoms): 28 s on 4 vCPUs (Intel Xeon).", "r²SCAN+rVV10 single point, 2 runs (80 atoms, 12 k-points, spin-polarised): 19 to 22 s each on 16 vCPUs (AMD EPYC).", "r²SCAN+rVV10 relaxation, 3 runs (80 atoms): from 25 s (10 k-points, 8 steps) to 38 s (12 k-points, 11 steps) on 16 vCPUs (AMD EPYC), summing to 91 s.", "r²SCAN+rVV10 single point with band energies, 3 runs (80 atoms, 12 k-points): from 24 s (bands at 56 k-points) to 33 s (bands at 50 k-points) on 16 vCPUs (AMD EPYC), summing to 83 s.", "Together these used 59 vCPU-minutes."]}}